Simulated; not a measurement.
{"formula": "CaTa2O(P4O13)(P2O7)", "space_group": "C2/m", "property": "point defect", "of": {"defect": "Ca on Ta's site", "site_is_one_of": [["Ta", "4g", 0, 0.2444, 0], ["Ta", "4i", 0.2867, 0, 0.3209]]}, "method": {"name": "HSE06 supercell at one k-point, with the atoms held where r²SCAN left them after a search in PBEsol, and corrected for its size", "program": "VASP 6.6.1, with our DFT code for the band gap and the permittivities, and pydefect 0.10.1 for the correction"}, "notes": ["Charges from +1 to −3 were calculated, in a supercell of 120 atoms whose images lie 10.6 Å apart. There, at one mean-value k-point, away from Γ, VASP relaxed 22 defect structures with PBEsol, and then, with r²SCAN, the best at each charge that the defect held. A relaxation stops, often at its first step in the second functional, once it is predicted to gain under 4 meV more in the first or 8 meV in the second, and that gain is counted. One that runs out of steps may have up to 50 meV left. The size correction (after Kumagai and Oba) uses a static permittivity of 6.7 to 7.9 by axis.", "The remaining notes are on the crystal's structure and ground state.", "In a wide-gap oxide of Ti, V, Nb, Ta, Mo or W, the gap in r²SCAN is typically 0 to 15% below the measured edge of absorption, by our tests."], "caution": "Some of these results are doubtful; see the notes after them.", "values": {"stable_charges": null, "transition_levels": null}, "structure": {"cell": {"a": 13.312, "b": 10.642, "c": 12.413, "beta": 96.08}, "sites": [["Ca", "4i", 0.2248, 0, 0.6334], ["Ta", "4g", 0, 0.2444, 0], ["Ta", "4i", 0.2867, 0, 0.3209], ["P", "4i", 0.1403, 0, 0.9088], ["P", "4i", 0.3434, 0, 0.043], ["P", "8j", 0.0597, 0.2644, 0.6027], ["P", "8j", 0.1108, 0.2399, 0.267], ["O", "4h", 0, 0.3321, 0.5], ["O", "4i", 0.1265, 0, 0.7896], ["O", "4i", 0.2595, 0, 0.9428], ["O", "4i", 0.2779, 0, 0.4601], ["O", "4i", 0.2974, 0, 0.1463], ["O", "8j", 0.0245, 0.1956, 0.3385], ["O", "8j", 0.0573, 0.2386, 0.1497], ["O", "8j", 0.0943, 0.3815, 0.9722], ["O", "8j", 0.0988, 0.1161, 0.9647], ["O", "8j", 0.1014, 0.3701, 0.6764], ["O", "8j", 0.1306, 0.1702, 0.5689], ["O", "8j", 0.1518, 0.364, 0.2991], ["O", "8j", 0.185, 0.1312, 0.2774]], "relaxed_in": "r²SCAN", "starting_structure": "a guess, made by putting other elements into another crystal's structure, and relaxing or resizing it with learned potentials"}, "ground_state": {"method": "r²SCAN", "program": "our DFT code", "energy_above_hull_meV_per_atom": 0, "magnetic_order": "none"}, "notes_on_the_results": {"notes": ["VASP then ran HSE06 on five of the defect's structures and on the perfect cell, with the atoms held. Those are the states that were stable in r²SCAN or might become so, and the hybrid hasn't tested any other charge. The valence-band top is the perfect cell's highest level, moved by r²SCAN's step from its k-point to the true top, and the gap of 4.8 eV is HSE06's by our DFT code. These values leave out spin–orbit coupling, which narrows the ground state's gap by 0.04 eV.", "Its levels in HSE06 aren't settled, since not every run finished soundly.", "Counting from the valence-band top, the study from r²SCAN's energies, in the same gap, has (+1/0) at 0.85 eV; (0/−1) at 1.56 eV; (−1/−2) at 1.87 eV; (−2/−3) at 2.43 eV. Not all of that study's levels are settled.", "These further numbers aren't settled. By HSE06's own states, at +1, 0 and −3, (+1/0) lies 0.58 eV above the valence-band top, and (0/−3) lies 1.85 eV above the valence-band top."], "on_the_method": {"known_error": "This sort of defect wasn't checked systematically, but donors' levels deeper than 0.1 eV were 0.3 eV from measured ones on average, and anion vacancies' 0.5 eV."}}, "run_times": {"this_property": ["Our DFT code, r²SCAN single point (60 atoms, 16 k-points): 8 s on 16 vCPUs (AMD EPYC).", "Our DFT code, HSE06 single point with band energies (60 atoms, 9 k-points, bands at 1 k-point): 4.2 min on 32 vCPUs (Intel Xeon).", "Our DFT code, r²SCAN single point with band energies (60 atoms, 30 k-points, bands at 4 k-points): 17 s on 16 vCPUs (AMD EPYC).", "Our DFT code, r²SCAN DFPT Γ-point phonons, permittivity and Born charges with their ground state (60 atoms, 16 k-points, further k-points of its own for the field's response): 7.6 min on 16 vCPUs (Intel Xeon).", "pydefect, finite-size charge corrections, 36 runs: 2 to 11 s each on 4 vCPUs, summing to 2.0 min.", "Its runs, timed or not, include those on the perfect crystal, and the semilocal search for the defect's structures."]}}